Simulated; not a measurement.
{"formula": "Na2Pd3O4", "space_group": "Immm", "property": "electronic permittivity and Born charges", "method": {"name": "HSE06 perturbation theory, with the ions held, on the structure from r²SCAN", "program": "dft", "known_error": "In our tests of HSE06 on 19 crystals without moments, the electronic permittivity was typically 2% from the measured one, and at worst 35% too low."}, "notes": ["The indices and the reflectance, at normal incidence, hold well below the gap and above the vibrations, and the polarisability is by Clausius and Mossotti's relation. A single permittivity is a mean over directions, and the single index and the reflectance follow from the mean electronic permittivity. The principal indices are listed lowest first, and the birefringence is their spread.", "Tensors have x along a and y in the plane of a and b, and a Born tensor is that of the atom at its site's listed position, with a row for each direction of the field. An element's sites are numbered in the structure's order.", "The structure's stability wasn't tested in HSE06."], "caution": "Some of these results are doubtful; see the notes after them.", "structure": {"cell": {"a": 3.056, "b": 5.467, "c": 13.136}, "sites": [["Na", "4i", 0, 0, 0.2018], ["Pd", "2b", 0, 0.5, 0.5], ["Pd", "4j", 0.5, 0, 0.3932], ["O", "8l", 0, 0.2464, 0.3842]], "relaxed_in": "r²SCAN", "starting_structure": "a calculated one from the Materials Project"}, "values": {"electronic_permittivity": 5.76, "refractive_index": 2.4, "principal_refractive_indices": [2.02, 2.523, 2.615], "birefringence": 0.596, "reflectance_below_the_gap": 0.17, "electronic_polarisability_Å3_per_formula_unit": 16.1, "electronic_permittivity_tensor": [[6.36, 0, 0], [0, 6.84, 0], [0, 0, 4.08]], "born_charges_e": [{"site": "Na", "mean": 1.27, "tensor": [[1.04, 0, 0], [0, 1.15, 0], [0, 0, 1.63]]}, {"site": "Pd1", "mean": 1.33, "tensor": [[-0.3, 0, 0], [0, 2.9, 0], [0, 0, 1.4]]}, {"site": "Pd2", "mean": 1.64, "tensor": [[3.55, 0, 0], [0, 1.7, 0], [0, 0, -0.32]]}, {"site": "O", "mean": -1.79, "tensor": [[-2.22, 0, 0], [0, -2.15, -0.65], [0, -0.08, -1.0]]}]}, "ground_state": {"method": "r²SCAN", "program": "dft", "energy_above_hull_meV_per_atom": 0, "magnetic_order": "none"}, "notes_on_the_results": {"notes": ["Where the gap without exact exchange is narrow or closed, as it is here, HSE06's electronic permittivity can be far off.", "The remaining notes are on the crystal's structure and ground state.", "In our tests on compounds of Rh, Ir, Pd, Pt or Au with oxygen or a halogen, so narrow a gap in r²SCAN was typically 45 to 65% narrower than HSE06's, which may itself be too wide."]}, "run_times": {"this_property": ["HSE06 single point (9 atoms, 64 k-points): 7 s on 16 vCPUs (AMD EPYC).", "HSE06 DFPT permittivity and Born charges with their ground state (9 atoms, 64 k-points, further k-points of its own for the field's response): 1.7 min on 16 vCPUs (Intel Xeon).", "Together these used 29 vCPU-minutes."]}}